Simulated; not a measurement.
{"formula": "Y3Ge2S", "space_group": "Immm", "property": "optical response and colour of a metal", "method": {"name": "r²SCAN", "program": "dft", "known_error": "In our tests on 21 metals, its reflectance near 633 nm missed the measured one by 4 percentage points in the median, but by 19 to 28 in copper, TiN and AuAl₂, and in an earlier test by 38 in VN."}, "notes": ["The spectrum is that of independent particles, without local fields or spin–orbit coupling. The free electrons' damping isn't calculated, but taken as 0.1 eV. The transitions between bands are smeared by 0.1 eV, and their lifetimes, which would smooth peaks and dips, are left out.", "A reflectance is a flat surface's at normal incidence, and the colour is that of its mirror reflection in daylight. They and ε are means over polarisations. The film is free-standing and has that mean ε, and the sunlight is AM1.5G. The sphere is far smaller than the wavelength, and a value for a range is a mean over photon energy. The dip is the lowest clear local minimum from 390 to 750 nm, and its place is only rough.", "The lowest plasmon is taken as the first energy at which ε₁ rises through zero with an ε₂ under 2, or under 5 if that zero is sharp. The strongest peak of energy loss can lie far higher. Over 8 eV ε₁ often grazes zero, so the plasmon can be many eV wide, and another zero could have counted. Its energy hasn't been tested against measurement."], "structure": {"cell": {"a": 3.997, "b": 5.779, "c": 12.481}, "sites": [["Y", "2a", 0, 0, 0], ["Y", "4i", 0, 0, 0.3375], ["Ge", "4j", 0.5, 0, 0.1656], ["S", "2d", 0.5, 0, 0.5]], "relaxed_in": "r²SCAN", "starting_structure": "a calculated one from the Alexandria database"}, "values": {"unscreened_plasma_energy_of_free_electrons_eV": 3.52, "least_unscreened_plasma_energy_over_polarisations_eV": 2.77, "polarisation_of_plasmon_and_onset": "along a", "lowest_plasmon_eV": 15.89, "interband_onset_eV": null, "reflectance_percent": {"450 nm": 30, "550 nm": 34, "633 nm": 39, "650 nm": 40}, "permittivity_at_633_nm": {"ε1": 1.3, "ε2": 9.2}, "dip_in_reflectance": {"wavelength_nm": 450, "reflectance_percent": 30}, "interband_ε2": {"0.5 eV": 34, "0.75 eV": 22, "1 eV": 14, "1.25 eV": 14, "1.5 eV": 10, "2 eV": 8.8, "3 eV": 7.8, "5 eV": 7.0}, "colour_CIELAB": {"L*": 65, "a*": 4, "b*": 5, "C*": 6}, "sunlight_absorbed_by_an_opaque_piece_percent": 55, "daylight_through_a_10_nm_film_percent": 48, "width_of_hyperbolic_range_eV": 0.0, "absorption_of_a_small_sphere_in_water_um2_per_um3": {"400 to 700 nm": 20, "700 to 1350 nm": 11}, "mean_interband_ε2_from_800_to_2500_nm": 17}, "ground_state": {"method": "r²SCAN", "program": "dft", "energy_above_hull_meV_per_atom": 63, "magnetic_order": "none"}, "notes_on_the_results": {"notes": ["The free electrons' plasma energy is 3.52 eV (3.9 along a, 3.8 along b and 2.8 along c). The plasmon is given for light polarised along a, where the crystal conducts best. That polarisation's ε₁ first rises through zero at 2.12 eV, but with an ε₂ of 6.5 that is too damped to count as a plasmon. The lowest zero that is sharp, or has little loss, is the plasmon at 15.89 eV.", "For light polarised along a, the ε₂ of the transitions between bands is already over 1 at 0.3 eV, the lowest energy that is looked at, so no onset is given. A clear window, in which it stays under 1 just above the plasmon, is looked for only where the plasmon lies under 5 eV.", "At 633 nm, by axis, ε is −1.3 + 7.7i along a, 2.4 + 9.7i along b and 2.7 + 10i along c. Depending on the polarisation, it reflects 42% along a, 38% along b and 39% along c, a contrast of 4 points.", "The absorption of a small sphere of it in water has no strong, clear peak between 0.5 and 5 eV, but rises to 54 μm² per μm³ by 5 eV. The sphere's plasmon needs ε₁ near −3.5 and a small ε₂.", "From 1.21 eV to 2.12 eV, ε₁ is negative for one polarisation and positive for another, and that is the widest of several such stretches. But to count as hyperbolic it has to be larger in size than ε₂ in both, and no such range is 0.05 eV wide. Within that stretch it comes nearest at 1.69 eV, where ε is −2.7 + 9.1i along a, 2.7 + 10i along b and 3.0 + 10i along c."]}, "run_times": {"this_property": ["r²SCAN single point with independent-particle optics (6 atoms, 432 k-points, 90 bands, k·p interpolation between the k-points): 51 s on 4 vCPUs (AMD EPYC)."]}}